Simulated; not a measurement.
{"formula": "La3Ag3Au2", "space_group": "P-62m", "property": "optical response and colour of a metal", "method": {"name": "r²SCAN", "program": "dft", "known_error": "In our tests on 21 metals, its reflectance near 633 nm missed the measured one by 4 percentage points in the median, but by 19 to 28 in copper, TiN and AuAl₂, and in an earlier test by 38 in VN."}, "notes": ["The spectrum is that of independent particles, without local fields or spin–orbit coupling. The free electrons' damping isn't calculated, but taken as 0.1 eV. The transitions between bands are smeared by 0.1 eV, and their lifetimes, which would smooth peaks and dips, are left out.", "A reflectance is a flat surface's at normal incidence, and the colour is that of its mirror reflection in daylight. They and ε are means over polarisations. The film is free-standing and has that mean ε, and the sunlight is AM1.5G. The sphere is far smaller than the wavelength, and a value for a range is a mean over photon energy.", "r²SCAN puts the filled d bands of Ag and Au too high, so any transitions from them begin too low, in a true metal by some tenths of an eV. r²SCAN misplaces the f levels of La, so the transitions from or to them are unreliable.", "The lowest plasmon is taken as the first energy at which ε₁ rises through zero with an ε₂ under 2, or under 5 if that zero is sharp. The strongest peak of energy loss can lie far higher. Over 8 eV ε₁ often grazes zero, so the plasmon can be many eV wide, and another zero could have counted. Its energy hasn't been tested against measurement."], "structure": {"cell": {"a": 7.607, "c": 4.075}, "sites": [["La", "3f", 0.3828, 0, 0], ["Ag", "3g", 0.7714, 0, 0.5], ["Au", "2d", "1/3", "2/3", 0.5]], "relaxed_in": "r²SCAN", "starting_structure": "a calculated one from the Alexandria database"}, "values": {"unscreened_plasma_energy_of_free_electrons_eV": 3.57, "least_unscreened_plasma_energy_over_polarisations_eV": 3.5, "polarisation_of_plasmon_and_onset": "none, as they are those of the mean ε", "lowest_plasmon_eV": 11.1, "interband_onset_eV": null, "reflectance_percent": {"450 nm": 46, "550 nm": 54, "633 nm": 56, "650 nm": 56}, "permittivity_at_633_nm": {"ε1": -5.6, "ε2": 14}, "interband_ε2": {"0.5 eV": 95, "0.75 eV": 44, "1 eV": 30, "1.25 eV": 18, "1.5 eV": 17, "2 eV": 13, "3 eV": 7.8, "5 eV": 5.7}, "plasmonic_quality_−ε1/ε2_at_633_nm": 0.41, "colour_CIELAB": {"L*": 78, "a*": 1, "b*": 8, "C*": 8}, "sunlight_absorbed_by_an_opaque_piece_percent": 39, "daylight_through_a_10_nm_film_percent": 37, "width_of_hyperbolic_range_eV": 0.0, "absorption_of_a_small_sphere_in_water_um2_per_um3": {"400 to 700 nm": 27, "700 to 1350 nm": 7.0}, "mean_interband_ε2_from_800_to_2500_nm": 35}, "ground_state": {"method": "r²SCAN", "program": "dft", "energy_above_hull_meV_per_atom": 49, "magnetic_order": "none"}, "notes_on_the_results": {"notes": ["The free electrons' plasma energy is 3.57 eV (3.5 across c and 3.7 along c). The mean ε₁ first rises through zero at 3.68 eV, but with an ε₂ of 5.8 that is too damped to count as a plasmon. The lowest zero that is sharp, or has little loss, is the plasmon at 11.10 eV.", "Up to 8 eV, the mean ε₂ of the transitions between bands has a local peak of 7.6 at 5.6 eV. It is already over 1 at 0.3 eV, the lowest energy that is looked at, so no onset is given. A clear window, in which it stays under 1 just above the plasmon, is looked for only where the plasmon lies under 5 eV.", "At 633 nm, by axis, ε is −7.2 + 15i across c and −2.2 + 11i along c. Depending on the polarisation, it reflects 61% across c and 48% along c, a contrast of 12 points by the unrounded values.", "Between 0.5 and 5 eV, a small sphere of it in water absorbs with its most prominent peak at 4.32 eV, where its cross-section for each volume is 61 μm² per μm³ and ε is −0.33 + 4.8i for the polarisation that absorbs most. The sphere's plasmon needs ε₁ near −3.5 and a small ε₂.", "From 3.51 eV to 4.46 eV, ε₁ is negative for one polarisation and positive for another, and that is the widest of several such stretches. But to count as hyperbolic it has to be larger in size than ε₂ in both, and no such range is 0.05 eV wide. Within that stretch it comes nearest at 4.24 eV, where ε is −0.44 + 5.1i across c and 1.0 + 5.1i along c."]}, "run_times": {"this_property": ["r²SCAN single point with independent-particle optics (8 atoms, 396 k-points, 159 bands, k·p interpolation between the k-points): 1.9 min on 4 vCPUs (AMD EPYC)."]}}